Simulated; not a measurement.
{"formula": "Ce3Pd3Bi4", "space_group": "I-43d", "property": "relaxed structure and ground state", "method": {"name": "PBE", "program": "dft", "in_general": "The crystal is relaxed with density functional theory in a plane-wave PAW code, using PBE, a GGA functional, with spin. DFT starts from a learned potential's guess (PET-MAD or PET-OMat) where that lies near the starting structure, and from the starting structure too where the guess goes far. A few collinear magnetic orders are tried wherever a moment survives, and the relaxation keeps the starting symmetry unless such an order lowers it. All this is at 0 K, for perfectly ordered crystals, without zero-point energy, spin–orbit coupling, a Hubbard U or long-range dispersion forces.", "caveats": ["Spin–orbit coupling, which is left out, may narrow or close this gap. In our tests on 266 insulators with bismuth, pooled over methods from PBE and r²SCAN to hybrids and G₀W₀, it took 0.45 eV off the gap in the median, and up to 1.7."]}, "notes": ["Ce's 4f electrons are in the valence. Functionals often place such levels poorly, and we haven't tested PBE on them."], "values": {"volume_Å3_per_atom": 25.51, "density_g_per_cm3": 10.26, "formation_energy_eV_per_atom": -0.791, "band_gap_eV": 0.12, "least_direct_gap_eV": 0.14, "magnetic_order": "antiferromagnetic", "net_spin_moment_μB_per_formula_unit": 0.0, "largest_atomic_spin_moment_μB": 0.39}, "structure": {"cell": {"a": 10.067}, "sites": [["Ce", "12a", 0.375, 0, 0.25], ["Pd", "12b", 0.875, 0, 0.25], ["Bi", "16c", 0.0861, 0.0861, 0.0861]], "relaxed_in": "PBE", "starting_structure": "a calculated one from the Materials Project", "before_relaxation": {"space_group": "I-43d", "cell": {"a": 10.017}, "sites": [["Ce", "12a", 0.375, 0, 0.25], ["Pd", "12b", 0.875, 0, 0.25], ["Bi", "16c", 0.0849, 0.0849, 0.0849]]}}, "notes_on_the_results": {"notes": ["Relaxed Ce₃Pd₃Bi₄: space group I-43d, 20 atoms in the primitive cell, 25.51 Å³ per atom, 10.26 g/cm³", "Neighbours: Ce has 4 Pd at 3.08 Å and 8 Bi (4 at 3.45 and 4 at 3.51 Å). Pd has 4 Bi at 2.83 Å and 4 Ce at 3.08 Å. Bi has 3 Pd at 2.83 Å and 6 Ce (3 at 3.45 and 3 at 3.51 Å). The shortest Bi–Bi distance is 3.73 Å.", "Formation energy: −0.791 eV per atom, from fcc Ce (space group Fm-3m), fcc Pd (space group Fm-3m) and rhombohedral Bi (space group R-3m).", "Magnetism: undecided, since the lowest states are too close to rank with confidence. The results here are for one of them, which is antiferromagnetic, with no net moment. Spins are opposed in 2/3 of the Ce–Ce pairs at 4.71 Å and in 1/3 at 5.63 Å. The spins form (100) layers 1.3 Å apart, two up and two down. The moments within atomic spheres, whose radii are about 0.4 of each atom's shortest bond and so grow with it, are Ce ±0.39 and ±0.37 μB.", "This is the lowest state found from nine collinear starts. On the structure relaxed from parallel spins, rougher runs with fewer k-points give the states these energies in meV per Ce, by the share of Ce–Ce pairs that are opposed: this order (2/3 at 4.71 Å and 1/3 at 5.63 Å), −1.6; half at 4.71 Å and all at 5.63 Å, −1.4; 2/3 at 4.71 Å and half at 5.63 Å, −1.3; parallel on Ce with the smaller Ce opposed, −1.2; no moments, 0. With the full k-points, and relaxed only where that promised a gain, this state lies 0.4 meV per Ce below the state whose large Ce spins are parallel. Relaxing this order promised next to no gain, so its structure is the one to which the parallel start relaxed. The list leaves out further states, from −0.5 up.", "Band gap (PBE): 0.12 eV, indirect, from H to a point near k = (0.5, 0.5, 0.44). The least direct gap is 0.14 eV, at H. Spin–orbit coupling, which is left out, may narrow or close this gap. In our tests on 266 insulators with bismuth, pooled over methods from PBE and r²SCAN to hybrids and G₀W₀, it took 0.45 eV off the gap in the median, and up to 1.7. Here k is in the reciprocal axes of the conventional cell."]}, "run_times": {"this_calculation": ["PBE single point, 12 runs (20 atoms): from 10 s (32 k-points, light settings) to 10 min (3×3×3 k-mesh, spin-polarised, light settings) on 4 vCPUs, summing to 31 min.", "PBE single point, 5 runs (spin-polarised): from 3.8 min to 9.8 min (both of those: 20 atoms, 5×5×5 k-mesh) on 16 vCPUs (Intel Xeon), summing to 29 min.", "PBE relaxation (20 atoms, 32 k-points, 5 steps): 2.7 min on 4 vCPUs (Intel Xeon).", "PBE single point with band energies, 2 runs (20 atoms, 5×5×5 k-mesh, spin-polarised): 6.9 min (bands at 70 k-points) and 8.7 min (bands at 46 k-points) on 16 vCPUs (AMD EPYC).", "Together these used 14 vCPU-hours."]}}